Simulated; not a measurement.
{"formula": "GaNpSn2Br8", "space_group": "P2/m", "property": "magnetic ground state among collinear orders", "method": {"name": "r²SCAN+U (U = 1 eV on Np)", "program": "dft", "known_error": "Our tests don't give its error for the magnetic order of a compound of Np or Pu, and it can choose the wrong order, or give one to a crystal that really has none."}, "notes": ["The moments are spins alone, and a site's is that within a sphere whose radius is about 0.4 of its atom's shortest bond.", "The values with spin–orbit coupling rest on a further run, with no atom moved and the spins started along c. All the others leave it out. A small change in an actinide's spin doesn't show that the coupling matters little.", "The moments on neptunium are the spins alone, without the orbital moment, which opposes the spin and is usually as large or larger. The real moments on neptunium, and their order, may be quite different, or they may vanish.", "With spin–orbit coupling a gap in r²SCAN+U is usually too narrow, so it needn't be nearer the real one than the gap without."], "caution": "Some of these results are doubtful; see the notes after them.", "values": {"magnetic_order": "ferromagnetic", "kind_of_order_is_decided_in_this_method": false, "net_moment_μB_per_formula_unit": 4.0, "magnetisation_T": 0.11, "site_moments_μB": {"Np": 3.78}, "with_spin_orbit": {"sizes_of_spin_moments_μB": {"Np": 3.65}, "net_spin_moment_μB_per_formula_unit": 3.88}, "without_it_on_the_same_k_points": {"sizes_of_spin_moments_μB": {"Np": 3.78}, "net_spin_moment_μB_per_formula_unit": 4.0}, "list_of_orders": [{"order": "spins opposed in all of the Np–Np pairs at 6.87 Å, all at 7.11 Å and none at 8.86 Å", "energy_meV_per_magnetic_atom": -0.5}, {"order": "spins opposed in all of the Np–Np pairs at 6.87 Å, all at 7.11 Å and all at 8.86 Å", "energy_meV_per_magnetic_atom": -0.5}, {"order": "spins opposed in none of the Np–Np pairs at 6.87 Å, none at 7.11 Å and all at 8.86 Å", "energy_meV_per_magnetic_atom": -0.3}, {"order": "spins opposed in all of the Np–Np pairs at 6.87 Å, none at 7.11 Å and all at 8.86 Å", "energy_meV_per_magnetic_atom": 0.0}, {"order": "parallel spins", "energy_meV_per_magnetic_atom": 0}]}, "structure": {"cell": {"a": 6.874, "b": 8.858, "c": 7.114, "beta": 91.03}, "sites": [["Ga", "1a", 0, 0, 0], ["Np", "1b", 0, 0.5, 0], ["Sn", "2l", 0.5, 0.2421, 0.5], ["Br", "2m", 0.2688, 0, 0.6466], ["Br", "2n", 0.2404, 0.5, 0.6671], ["Br", "4o", 0.2484, 0.2616, 0.1522]], "relaxed_in": "r²SCAN+U (U = 1 eV on Np)", "starting_structure": "a calculated one from the Alexandria database"}, "ground_state": {"method": "r²SCAN+U", "program": "dft", "energy_above_hull_meV_per_atom": 71}, "notes_on_the_results": {"notes": ["By their coarse meshes of k-points, the list's energies can be several meV off.", "The lowest orders that were compared lie within 1 meV per magnetic atom of each other, so in this method the crystal would order only below about 10 K, if at all, unless other pairs of spins couple more strongly.", "The magnetic order is undecided, since the lowest states are too close to rank with confidence. One of them has opposed spins and no net moment, and the values are for another.", "This is the lowest state found from eight collinear starts. The list's distances and energies, per Np, are from rougher runs with fewer k-points, on the structure relaxed from parallel spins. With the full k-points, and relaxed only where that promised a gain, the best other state lies within 0.1 meV per Np of it. The gap depends on the order: in r²SCAN+U and on the same k-points, another state, with opposed spins and no net moment, has a gap that is 0.10 eV wider. The list leaves out further states, from +0.1 up.", "The electrons with a U may settle in several states, and this is the lowest that a search found in this cell. A run that starts from free atoms' orbitals, with high parallel spins, ends instead in another insulating state. That lies 19 meV per atom above the lowest state that a search of the orbitals finds, with both on a starting guess that a learned potential had relaxed and DFT hadn't."]}}